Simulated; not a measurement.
{"step": "CH2C(C)CCCH* → CH2C(C)C* + CHC*", "face": "Ru(10-15)", "about": "Part of a network of reactions for the thermal atomic layer deposition of Ru on itself. The slab was cut from the crystal at rev-vdW-DF2's lattice (a = 2.711, c = 4.276 Å), and is 7.2 Å thick, with its lowest 50% of atoms held. It has narrow (0001) terraces, between steps of both close-packed sorts. In rev-vdW-DF2's tests of this slab with Cl, CO and an adatom, a finer k-mesh than the energies' moved an energy of adsorption by up to 0.01 eV (0.6%), a wider cell (where the site was the same) by 0.01 eV (0.6%), and more held layers by 0.13 eV (7.0%), where the percentages are of those energies' mean size.", "method": "Plane-wave PAW DFT in our DFT code. rev-vdW-DF2 made the structures and vibrations, from starts that learned potentials proposed, and r²SCAN+rVV10, optB88-vdW and RPBE are single points on those structures. optB88-vdW is close kin to rev-vdW-DF2, so their agreement shows little, and RPBE has no dispersion, so it binds large fragments too weakly. A star marks what is adsorbed. Each fragment is alone in its cell on a clean face, where a film that grows is crowded and rough. Energies are electronic, with no zero-point energy unless they say so. The slab is Ru80, with its lowest 40 atoms held, in a cell of 1.35 nm² by 22.5 Å, with a dipole correction. Its k-mesh is 2×2 shifted for structures and 3×3 for energies, which are extrapolated from a Gaussian smearing of 0.2 eV. Each energy had a search for lower electronic states. rev-vdW-DF2's also tested for a magnet, and the other methods have spin only where it found one. Wavenumbers are with the slab held still, so by the reduced mass the stretch of a bond to one of its atoms is too low, by up to about half where that atom is much the lighter. Reactants and products are each at their lowest found, and apart, from runs that aren't among those timed here. Atoms count as bonded within 1.22 times the sum of their covalent radii plus 0.1 Å, and hollows of different stacking aren't told apart.", "search": "The learned potential PET-MAD began 18 scans and 40 guesses with the bonds half made, and refined the lowest, which it also tried at 24 other places. Another learned potential climbed from 32 copies of the lowest tops. DFT tried 3 of the lowest paths, and a lower one may exist. Moves between sites and conformers are taken to be faster than the step. One calculator jumped between all these structures, which is the likely cause of any warning on its trajectory's energy.", "known_errors": ["Against 15 barriers of small molecules on Ru, Rh, Ir and NiAl, derived from measurements (three are those of functionals that match molecular beams, one of them RPBE), the mean absolute error was 0.41 eV (46% of the mean size) in rev-vdW-DF2, 0.50 (55%) in r²SCAN+rVV10, 0.35 (39%) in optB88-vdW and 0.16 (18%) in RPBE. On average rev-vdW-DF2 put the 7 from the gas 0.56 eV (77%) too low, the 5 splittings on the surface 0.29 eV (31%) too low and the 3 recombinations 0.28 eV (22%) too high. In rev-vdW-DF2, 29 differences between them of over 0.2 eV (0.87 on average) were 58% off, and 86% had the right sign. So rev-vdW-DF2 missed our pass mark (0.2 eV and 25%, with differences under 50% off and 85% right in sign). RPBE met it. Trends between faces are barely tested. No measured case had a halogen, a precursor or a large ligand, or was on Mo or a silicide.", "A random 162 steps were searched again on PET-MAD alone, about three times as hard and from another seed. In rev-vdW-DF2 its top was over 0.1 eV lower (about 14% of a typical barrier) in 24, and that much higher in 11. Only 10 of the lower ones were converged saddles that lead to the products, and those were at most 0.5 eV lower.", "As a test of the program alone, VASP made r²SCAN+rVV10 single points on the same structures for 1099 steps of smaller fragments without spin. Its barriers differed from our DFT code's by a mean 0.004 eV (0.6% of their mean size), and by at most 0.03."], "outcome": "The top is a saddle that was converged on DFT's forces, with a negative curvature along its mode. DFT relaxations from its two sides gave the structures before and after it. Those could stop at 0.05 eV/Å, so either may be a shelf and no true minimum.", "top_above_the_reactants_eV": {"rev-vdW-DF2": 1.01, "r²SCAN+rVV10": 1.05, "optB88-vdW": 1.07, "RPBE": 1.17, "range": "0.16 eV, 15% of their mean size (0.06 eV without RPBE)"}, "reaction_energy_eV": {"rev-vdW-DF2": -0.65, "r²SCAN+rVV10": -0.75, "optB88-vdW": -0.63, "RPBE": -0.58, "range": "0.17 eV, 26% of their mean size (0.12 eV without RPBE)", "signs": "agree"}, "rates": {"about": "By transition-state theory, at kT/h over the highest in free energy of the top and the two sides, with no tunnelling, diffusion or count of equivalent paths. Where two fragments meet, a constant is per site, and is to be multiplied by both coverages. The adsorbate's atoms vibrate harmonically on a rigid slab, with imaginary modes and those under 50 cm⁻¹ raised to that, which understates the entropy of what is loosely bound.", "°C": [200, 300, 400], "forward": {"rev-vdW-DF2_zero_point_change_to_the_top_eV": -0.04, "rev-vdW-DF2_prefactor_over_the_top_at_300_°C_per_s": "5.1e+12", "log10_rate_constant_per_s": {"rev-vdW-DF2": [2.4, 4.2, 5.5], "r²SCAN+rVV10": [1.9, 3.8, 5.2], "optB88-vdW": [1.7, 3.7, 5.0], "RPBE": [0.6, 2.8, 4.3], "range": [1.8, 1.4, 1.2], "range_without_RPBE": [0.7, 0.5, 0.5]}}, "backward": {"rev-vdW-DF2_zero_point_change_to_the_top_eV": 0.0, "rev-vdW-DF2_prefactor_over_the_top_at_300_°C_per_s": "5.9e+12", "log10_rate_constant_per_s": {"rev-vdW-DF2": [-4.9, -1.8, 0.4], "r²SCAN+rVV10": [-6.4, -3.0, -0.7], "optB88-vdW": [-5.3, -2.1, 0.1], "RPBE": [-5.8, -2.6, -0.3], "range": [1.5, 1.2, 1.1], "range_without_RPBE": [1.5, 1.2, 1.1]}}}, "in_rev-vdW-DF2": {"apart": {"CH2C(C)CCCH*": "C to 4 Ru; C to 2 Ru (×4); C to 1 Ru", "CHC*": "C to 3 Ru; C to 2 Ru", "CH2C(C)C*": "C to 4 Ru; C to 2 Ru; C to 3 Ru; C to 1 Ru"}, "along_the_path": {"before": {"eV_against_the_top_on_the_structures_mesh": -0.8, "parting_C6–C7_Å": 1.41, "bonded": "C to 4 Ru; C to 1 Ru (×2); C to 2 Ru (×3)"}, "top": {"eV_against_the_top_on_the_structures_mesh": 0.0, "parting_C6–C7_Å": 2.02, "bonded": "C to 4 Ru; C to 1 Ru (×2); C to 3 Ru (×2); C to 2 Ru"}, "after": {"eV_against_the_top_on_the_structures_mesh": -0.19, "parting_C6–C7_Å": 2.62, "bonded": "C to 4 Ru; C to 1 Ru (×2); C to 3 Ru (×2); C to 2 Ru"}}, "at_the_top": {"bonds_to_the_slab_Å": {"C1–Ru(s)": [2.09, 2.15, 2.2, 2.25], "C2–Ru(s)": [2.19], "C3–Ru(s)": [2.29], "C6–Ru(s)": [1.94, 2.01, 2.45], "C7–Ru(s)": [2.01, 2.12, 2.14], "C8–Ru(s)": [2.09, 2.15]}, "own_bonds_Å": {"C1–C2": 1.49, "C2–C3": 1.43, "C3–H4": 1.09, "C3–H5": 1.09, "C2–C6": 1.45, "C7–C8": 1.42, "C8–H9": 1.1}, "bader_charge_e": -1.66, "bader_charges_e": {"C1": -0.54, "C2": -0.01, "C3": -0.13, "H4": 0.05, "H5": 0.05, "C6": -0.43, "C7": -0.42, "C8": -0.3, "H9": 0.07}, "work_function_eV": {"clean": 4.87, "with_it": 4.61}, "d_band_centre_of_the_bonded_atoms_when_clean_eV": -1.45, "largest_move_of_a_slab_atom_Å": 0.26, "wavenumbers_cm-1": "183i 206 237 278 308 324 332 350 404 479 501 526 562 605 662 716 878 907 977 1000 1160 1196 1258 1403 2979 3012 3108", "structure_Å": "C1 0.00 0.00 0.17; C2 -1.29 0.07 0.90; C3 -2.00 -1.03 1.48; H4 -2.78 -0.83 2.22; H5 -1.47 -1.98 1.57; C6 -2.16 1.16 0.50; C7 -1.07 2.80 0.02; C8 0.03 2.90 0.91; H9 -0.09 2.91 2.01; Ru(s) -0.72 1.33 -1.49; Ru(s) -0.45 -1.36 -1.50; Ru(s) 1.44 1.59 -0.05; Ru(s) 1.75 -1.09 -0.12; Ru(s) -2.84 -0.40 -0.56; Ru(s) -3.10 2.52 -0.52; Ru(s) -1.04 4.10 -1.51; Ru(s) 1.26 4.24 -0.10"}}, "run_times": ["a search for a fragment's poses with the learned potential PET-MAD (89 atoms): 753 s on 16 vCPUs (Intel Xeon).", "a search for a step's saddles with the learned potential PET-MAD (89 atoms): 426 s on 16 vCPUs (Intel Xeon).", "rev-vdW-DF2 search for a saddle and its ends in our DFT code, with the learned potential PET-MAD choosing the steps (89 atoms): 862 s on 16 vCPUs (AMD EPYC).", "rev-vdW-DF2 relaxation of a slab in our DFT code (80 atoms): 45 s on 16 vCPUs (AMD EPYC).", "rev-vdW-DF2 single point on a slab in our DFT code, with a search for lower electronic states, 3 runs (80 to 89 atoms): 29 to 578 s each on 16 vCPUs (AMD EPYC).", "r²SCAN+rVV10 single point on a slab in our DFT code, with a search for lower electronic states, 2 runs (80 to 89 atoms): 156 to 204 s each on 16 vCPUs (AMD EPYC).", "optB88-vdW single point on a slab in our DFT code, with a search for lower electronic states, 2 runs (80 to 89 atoms): 54 to 70 s each on 16 vCPUs (AMD EPYC).", "RPBE single point on a slab in our DFT code, with a search for lower electronic states, 2 runs (80 to 89 atoms): 37 to 100 s each on 16 vCPUs (AMD EPYC, Intel Xeon).", "searches for saddles and their ends with a learned potential, and not DFT (89 atoms): 21 s on one shared H100.", "rev-vdW-DF2 force constants of an adsorbate by finite differences in our DFT code, 2 runs (89 atoms): 650 to 749 s each on 16 vCPUs (AMD EPYC, Intel Xeon)."]}